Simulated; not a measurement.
{"formula": "BiCuPtS3", "space_group": "P2_12_12_1", "property": "point defect", "of": {"defect": "S vacancy", "site": ["S", "4a", 0.2392, 0.1266, 0.9109]}, "method": {"name": "r²SCAN supercell at one k-point, searched from several starting structures in PBEsol, corrected for its size, and set against HSE06's band edges", "program": "VASP 6.6.1, with our DFT code for the band edges and the permittivity, and pydefect 0.10.1 for the correction", "known_error": "Seven anion vacancies' levels were 0.6 eV from measured ones on average; formation energies were 0.5 eV off for Schottky and Frenkel pairs, nearly all in halides, and a like calculation of neutral oxygen vacancies was 0.8 eV off."}, "notes": ["The remaining notes are on the crystal's structure and ground state.", "The ground state's band edges weren't searched for again with spin–orbit coupling, so its gap with that may be too wide. The ground state's two gaps alone don't show whether spin–orbit coupling has inverted the bands.", "r²SCAN puts Cu's and Ag's filled d levels too high, so such a compound's gap is typically 0.6 to 1.1 eV too narrow, and can close.", "With spin–orbit coupling a gap in r²SCAN is usually too narrow, unless the bands are inverted, so it needn't be nearer the real one than the gap without."], "caution": "Some of these results are doubtful; see the notes after them.", "values": {"host_band_gap_eV": 1.28, "stable_charges": null, "transition_levels": [{"charges": "0/-1", "above_valence_band_eV": 1.13, "below_conduction_band_eV": 0.15}, {"charges": "-1/-2", "above_valence_band_eV": null, "below_conduction_band_eV": null}], "formation_energy_with_fermi_level_at_valence_band_top_eV": {"0": 1.45, "-1": 2.58, "-2": 3.76}, "formation_energy_with_fermi_level_in_mid_gap_eV": 1.45, "growth_for_these_energies": {"favours_the_defect": "most", "chemical_potentials_from_elements_at_0_K_eV": {"S": -0.7}, "in_equilibrium_with": ["solid PtS from the Materials Project", "solid PtBi₂ from the Materials Project", "solid PtCu₃ from the Materials Project"]}, "opposite_growth": {"chemical_potentials_from_elements_at_0_K_eV": {"S": -0.13}, "in_equilibrium_with": ["solid Bi₂S₃ from the Materials Project", "solid CuS from the Materials Project", "solid PtS₂ from the Materials Project"], "adds_to_formation_energy_eV": 0.57}, "unpaired_electrons": {"0": 0, "-1": 1, "-2": 0}}, "structure": {"cell": {"a": 4.951, "b": 7.755, "c": 12.642}, "sites": [["Bi", "4a", 0.0901, 0.1191, 0.1307], ["Cu", "4a", 0.0226, 0.119, 0.4389], ["Pt", "4a", 0.0049, 0.6324, 0.7496], ["S", "4a", 0.2342, 0.6357, 0.9127], ["S", "4a", 0.2392, 0.1266, 0.9109], ["S", "4a", 0.2379, 0.3809, 0.704]], "relaxed_in": "r²SCAN", "starting_structure": "a calculated one from the Materials Project"}, "ground_state": {"method": "r²SCAN", "program": "our DFT code", "energy_above_hull_meV_per_atom": 0, "magnetic_order": "none"}, "notes_on_the_results": {"notes": ["Charges from +2 to −2 were calculated, in a supercell of 96 atoms whose images lie 12.6 Å apart. There, at one mean-value k-point, away from Γ, VASP relaxed 17 defect structures with PBEsol, and then, with r²SCAN, the best at each charge that the defect held. A relaxation stops, often at its first step in the second functional, once it is predicted to gain under 4 meV more in the first or 8 meV in the second, and that gain is counted. One that runs out of steps may have up to 50 meV left. The size correction (after Kumagai and Oba) uses a static permittivity of 26 to 30 by axis. Of three sites it is on the one that is lowest at a charge of +2, by 0.15 and 0.25 eV in PBEsol. Its other charges were started only there, and on another site its levels may differ.", "Aligned by the mean electrostatic potential, HSE06's valence-band top lies 0.56 eV below r²SCAN's, and its conduction-band bottom 0.04 eV above r²SCAN's, whose gap is 0.67 eV with the supercell's settings. These values leave out spin–orbit coupling, which narrows the ground state's gap by 0.21 eV. Unless it is said below, a deep level stays put while those edges move, so its depth changes by that edge's shift.", "It isn't known whether the defect can turn positive.", "At a charge of 0, its nearest Cu (at first 2.27 Å away) moves about 0.65 Å outwards, its nearest Pt (at first 2.36 Å away) moves by under 0.05 Å on average, and its nearest Bi (at first 2.68 Å away) moves about 0.85 Å inwards. At a charge of −1, with one unpaired electron and 43% of the atoms' spin on two Bi, one Pt and one S, one Bi atom nearby moves 1.2 Å towards the site, and then has 3 S at 2.66 to 3.15 Å and 1 Pt at 2.89 Å. At a charge of −2, one Bi atom nearby moves 1.5 Å towards the site, and then has 3 S at 2.71 to 3.28 Å, 1 Pt at 2.77 Å and 1 Bi at 3.29 Å.", "At a charge of +2 it or the atoms near it can rearrange, but the best such structure that was found seems to miss being stable by 0.35 eV (which isn't settled) where it comes nearest: its nearest Cu (at first 2.27 Å away) moves about 0.7 Å outwards, its nearest Pt (at first 2.36 Å away) moves about 0.15 Å outwards, and its nearest Bi (at first 2.68 Å away) moves about 0.3 Å outwards.", "This method gives each carrier all of its band edge's move from r²SCAN to HSE06, or none of it, though a carrier may really take a part. Carriers in a wide orbital are given all of it, which raises the calculated state by 1.1 eV at a charge of +2 and 0.6 eV at +1, and may be too much. So the energy at a charge of +2 or +1 turns on that, and isn't settled. That leaves the list of stable charges unsettled.", "A separate search, for the crystal's doping limits, found this defect lower, with a formation energy at the valence-band top of 3.51 eV at a charge of −2, though perhaps on another site. So a stable charge or a level may be missing or wrong here. The charge +1 would be stable if its energy weren't taken to move with the valence-band top from r²SCAN to HSE06. In our runs HSE06 gave about two thirds of such defects a positive charge, so any level near that band may be wrong, and +1 may be stable.", "These numbers aren't settled, and are only for information. With the Fermi level at the valence-band top, the formation energy came out at 1.80 eV at a charge of +2 and 1.74 eV at +1.", "The charge −1 is stable by only 0.02 eV, which is within this method's error, so it may not be stable at all. Only the nearest neighbours are listed, so longer bonds may be left out.", "At some charges this defect may have a lower structure than the one that is described here, on this site or another. So the values that this is likeliest to change aren't given, and the others are for the structures that were found."]}, "run_times": {"this_property": ["Our DFT code, r²SCAN single point (24 atoms, 24 k-points): 28 s on 4 vCPUs (AMD EPYC).", "Our DFT code, HSE06 single point with band energies (24 atoms, 54 k-points, bands at 7 k-points): 7.6 min on 32 vCPUs (AMD EPYC).", "Our DFT code, r²SCAN single point with band energies (24 atoms, 48 k-points, bands at 4 k-points): 53 s on 4 vCPUs (AMD EPYC).", "Our DFT code, r²SCAN DFPT Γ-point phonons, permittivity and Born charges with their ground state (24 atoms, 96 k-points, 288-point k-mesh for the density and further k-points of its own for the field's response): 14 min on 16 vCPUs (AMD EPYC).", "pydefect, finite-size charge corrections, 17 runs: 2 to 4 s each on 4 vCPUs, summing to 46 s.", "Its runs, timed or not, include those on the perfect crystal, and any on an element, but not those behind its hull of competing phases."]}}